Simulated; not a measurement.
{"fragment": "Si2H6", "formula": "Si2H6", "covered_by": "N(CH3)2*, 5 in the cell, or 3.7 a nm²", "face": "Mo₃Si(110)", "about": "Part of a network of reactions for the thermal atomic layer deposition of Mo3Si on itself. The slab was cut from the crystal at rev-vdW-DF2's lattice (a = 4.891 Å), and is 6.7 Å thick, with its lowest 44% of atoms held and Si outermost. In rev-vdW-DF2 it had the lowest surface energy of 15 endings of 5 low-index faces that aren't polar, each in its smallest cell, at chemical potentials midway between those of the film's equilibria with its two neighbouring solids. In rev-vdW-DF2's tests of this slab with Cl, CO and an adatom, a finer k-mesh than the energies' moved an energy of adsorption by up to 0.008 eV (0.5%), a wider cell (where the site was the same) by 0.005 eV (0.3%), and more held layers by 0.05 eV (3.1%), where the percentages are of those energies' mean size.", "method": "Plane-wave PAW DFT in our DFT code. rev-vdW-DF2 made the structures and vibrations, from starts that learned potentials proposed, and r²SCAN+rVV10, optB88-vdW and RPBE are single points on those structures. optB88-vdW is close kin to rev-vdW-DF2, so their agreement shows little. RPBE has no dispersion, so it binds large fragments too weakly, to the slab and to each other. A star marks what is adsorbed. Energies are electronic, with no zero-point energy unless they say so. PET-MAD ran with D3 dispersion. The slab is Mo48Si24, with its lowest 32 atoms held, in a cell of 1.35 nm² by 27.5 Å, with a dipole correction. Its k-mesh is 2×2 shifted for structures and 3×3 shifted for energies, which are extrapolated from a Gaussian smearing of 0.2 eV. Each energy had a search for lower electronic states. rev-vdW-DF2's also tested for a magnet, and the other methods have spin only where it found one. In a bond or a structure the slab's atoms are marked (s) and the layer's (l), and z is from the slab's highest atom under the layer alone. Atoms count as bonded within 1.22 times the sum of their covalent radii plus 0.1 Å, and hollows of different stacking aren't told apart. Wavenumbers are with the slab held still, so by the reduced mass the stretch of a bond to one of its atoms is too low, by up to about half where that atom is much the lighter. The layer is held still too, so the stretch of a heavy atom's bond to one of its light atoms can be several times too low. The layer's copies are spectators, and whatever the equation names is added to them. Every structure has that same count, which stay whole on the slab but are arranged anew, and its energy is taken against the layer alone, as its own search arranged it, which needn't be the lowest way. What is added can squeeze the spectators into the rest of a small cell, which can cost more than on a wide face at this coverage. Only a metal atom that is added, bare or in a complex, may bond to spectators, and not if one of its ligands is their like. Any other bond to one counts as another species, and so as another step. Whether such a layer would form, or last at a process's temperature, isn't tested here.", "the_layer_alone_in_rev-vdW-DF2": {"copies_by_their_bonds": {"N to 1 Mo and 1 Si": 3, "N to 1 Si": 2}}, "known_errors": ["Against 9 binding energies of H, O and small molecules on Ru, Rh and Ir, derived from measurements, the mean absolute error was 0.33 eV (29% of the mean size) in rev-vdW-DF2, 0.49 (43%) in r²SCAN+rVV10, 0.33 (29%) in optB88-vdW and 0.29 (25%) in RPBE. In rev-vdW-DF2, all of them were too strong. RPBE's error is mostly that of NH₃ and two alkanes, which it binds too weakly or not at all. In rev-vdW-DF2, 7 differences between them of over 0.2 eV (0.61 on average) were 25% off, and 100% had the right sign. So rev-vdW-DF2 missed our pass mark (0.2 eV and 25%, with differences under 50% off and 85% right in sign). Trends between faces are barely tested. No measured case had a halogen, a precursor or a large ligand, or was on Mo or a compound.", "That check is of clean faces. Among spectators only two values were checked, water's binding among O on Ru and CO's barrier to burning among O on Rh (with 0.44 of a layer, against the measured 0.5), and the mean absolute error was 0.18 eV (20% of the mean size) in rev-vdW-DF2, 0.33 (37%) in r²SCAN+rVV10, 0.18 (21%) in optB88-vdW and 0.27 (30%) in RPBE. These are too few for a pass.", "A lower arrangement may exist. A fragment that is no step's reactant has seldom had such a start.", "Of 161 random states and tops on covered faces, a search twice as long from another seed found one lower by over 0.1 eV for 29 (18%), by 1.12 eV at most, and only a higher one for 25. It found one for 1 of the 2 that had none.", "In 14 random cases with no spin in the narrower cells, VASP's r²SCAN+rVV10 gave the saddles' heights over their two ends within 0.008 eV of this program's on average (1.0% of their mean size), and 0.04 eV at worst."], "search": "The learned potential PET-MAD relaxed 56 starts, and then 48 changes to the lowest. The starts brought the free molecule down onto the layer or into a hole in it, or took its poses from the clean face, so a lower form may lie behind a barrier. Some were set aside, as it broke up (2 starts); it bonded to a spectator (1 start). Another learned potential relaxed the lowest again. DFT relaxed 7 of the proposed structures.", "reaction": "Si2H6(g) → Si2H6*", "its_energy_eV": {"clean": {"rev-vdW-DF2": -1.72, "r²SCAN+rVV10": -1.86, "optB88-vdW": -1.53, "RPBE": -0.82}}, "entrance": "PET-MAD pressed the molecule through the layer onto the slab and lifted it off in several ways, and DFT relaxed only the highest point of the lowest one or two, with the height of its centre held and springs that keep its bonds from stretching far, which can raise it. A point whose layer then moved by over 0.8 Å is passed over, so the easiest way in may be lower. It lay 5.2 Å from the slab, and at -0.15 eV against the free molecule in rev-vdW-DF2. So no clear barrier over the gas was seen, but the potential may hide one further in. The layer moved by up to 0.4 Å in that relaxation, so a point further in may lie higher.", "in_rev-vdW-DF2": {"bonded": "Si to 2 Mo and 1 Si (×2); H to 1 Mo (×2)", "bonded_on_the_clean_face": "Si to 2 Mo and 2 Si; H to 1 Mo; Si to 1 Mo and 1 Si; H to 1 Si", "bonds_to_the_slab_Å": {"Si1–Mo(s)": [2.62, 2.68], "Si1–Si(s)": [2.63], "H4–Mo(s)": [1.81], "Si5–Mo(s)": [2.61, 2.69], "Si5–Si(s)": [2.63], "H6–Mo(s)": [1.81]}, "own_bonds_Å": {"Si1–H2": 1.5, "Si1–H3": 1.52, "Si1–H4": 1.66, "Si1–Si5": 2.92, "Si5–H6": 1.66, "Si5–H7": 1.5, "Si5–H8": 1.52}, "bader_charge_e": -0.58, "bader_charges_e": {"Si1": 1.55, "H2": -0.64, "H3": -0.65, "H4": -0.56, "Si5": 1.56, "H6": -0.56, "H7": -0.64, "H8": -0.65}, "work_function_eV": {"the_layer_alone": 3.42, "with_it": 3.92}, "wavenumbers_cm-1": "111 162 182 241 275 279 443 479 514 580 642 661 717 816 941 966 1299 1330 1561 1570 2000 2007 2056 2090", "to_the_nearest_spectators_Å": ["H6–H(l) 2.10", "H6–C(l) 2.63", "Si1–H(l) 3.08"], "structure_Å": "Si1 0.00 0.00 1.55; H2 -0.93 -0.51 2.61; H3 1.26 0.24 2.36; H4 0.44 -1.54 1.11; Si5 -2.37 1.70 1.55; H6 -3.97 1.64 1.10; H7 -2.56 0.66 2.62; H8 -2.56 2.97 2.36; Mo(s) 0.16 -1.48 -0.68; Mo(s) -0.73 1.50 -0.47; Si(s) 1.75 0.73 -0.28; Mo(s) -3.83 1.35 -0.68; Si(s) -2.28 3.59 -0.28; H(l) -5.04 -0.08 1.66; C(l) -5.77 2.67 2.71; H(l) -1.42 -2.73 1.63"}, "doubts": ["Some of these results are doubtful; see the notes after them."], "notes_on_the_results": {"doubts": ["In rev-vdW-DF2 2 of 7 starts of Si2H6* didn't stay as they were. The lowest of those became 2 SiH3*, 0.10 eV above the given state, which may be short-lived."]}, "run_times": ["a search for a fragment's layers with the learned potential PET-MAD (162 atoms): 3,865 s on 16 vCPUs (AMD EPYC).", "anneals by molecular dynamics, and relaxations with a learned potential, and not DFT (117 atoms): 123 s on one shared H100.", "relaxations with a learned potential, and not DFT, 2 runs (117 to 125 atoms): 2 s each on one shared H100.", "rev-vdW-DF2 relaxation of a slab in our DFT code, 12 runs (117 to 125 atoms): 153 to 502 s each on 16 vCPUs (AMD EPYC, Intel Xeon).", "rev-vdW-DF2 single point on a slab in our DFT code, with a search for lower electronic states, 7 runs (117 to 125 atoms): 32 to 658 s each on 16 vCPUs (AMD EPYC, Intel Xeon).", "a search for a fragment's poses with the learned potential PET-MAD (80 atoms): 496 s on 16 vCPUs (AMD EPYC).", "a search for a fragment's poses among spectators with the learned potential PET-MAD (125 atoms): 1,401 s on 16 vCPUs (AMD EPYC).", "r²SCAN+rVV10 single point on a slab in our DFT code, with a search for lower electronic states, 4 runs (117 to 125 atoms): 188 to 354 s each on 16 vCPUs (AMD EPYC, Intel Xeon).", "optB88-vdW single point on a slab in our DFT code, with a search for lower electronic states, 4 runs (117 to 125 atoms): 60 to 73 s each on 16 vCPUs (AMD EPYC).", "RPBE single point on a slab in our DFT code, with a search for lower electronic states, 4 runs (117 to 125 atoms): 49 to 55 s each on 16 vCPUs (AMD EPYC).", "rev-vdW-DF2 force constants of an adsorbate by finite differences in our DFT code, 2 runs (125 atoms): 396 to 419 s each on 16 vCPUs (AMD EPYC).", "rev-vdW-DF2 relaxation with a molecule's height held in our DFT code, with the learned potential PET-MAD choosing the steps, 2 runs (125 atoms): 197 to 218 s each on 16 vCPUs (AMD EPYC, Intel Xeon)."]}